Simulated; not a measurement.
{"property": "capture of carriers at a defect's level", "host": "β-Si₃N₄", "formula": "Si3N4", "space_group": "P6_3/m", "defect": "C on a site of N next to an interstitial H", "symbol": "C_N–H_i", "level": "(+2/+1)", "lies_on": "site 1 of N's 2 kinds (3 Si at a mean 1.73 Å in the crystal)", "method": "Every value is calculated by DFT, and not measured, in our plane-wave PAW DFT code. Each is under its method's name: the screened hybrid HSE06; DD-r²SCAN, which is r²SCAN with a share of 1/ε∞ = 0.248 of unscreened exact exchange; the middle-range hybrid HISS; or plain r²SCAN, whose gap is too narrow. The cell has 168 sites, on r²SCAN's lattice, with one mean-value k-point and smooth cutoffs centred on 480 eV (HSE06 and HISS) and 510 eV (DD-r²SCAN and r²SCAN). Each charge's start came from a search of many sites, shapes and spins in r²SCAN and HSE06, on an earlier build. HSE06 relaxed those starts. To find two states that a downhill path joins, one charge's structure is then given the other charge and relaxed. Each method relaxed both states at those spins, and followed each along the line through the minima, with closed shells kept unpolarised. Lower electronic states were searched for at both minima's structures, and not at the other points. The points take a looser SCF tolerance than the default, which moved a test's energy by under 0.2 meV. Where the carrier leaves its orbital on the defect, the difference of the two curves is extended as a straight line. Levels have Kumagai and Oba's correction (Phys. Rev. B 89, 195205), and count from that method's own band edges. The ions beyond the cell are added, as a second vibration that a point charge displaces, to the relaxation energies, Huang–Rhys factors, light, barriers and cross-sections. Cross-sections follow Alkauskas, Yan and Van de Walle (Phys. Rev. B 90, 075202), on each method's anharmonic curves. All take HSE06's electron–phonon coupling with the bands within 26 meV of the edge, uncorrected for the cell's charge, and a point charge's Sommerfeld factor at HSE06's harmonic mean mass. That analysis is by our own code. There is no spin–orbit coupling, dispersion term, vibrational entropy or narrowing of the gap by vibrations.", "lab_check": {"result": "This kind missed most of the marks that were set before it was compared with measurements. Only its levels passed. The figures are HSE06's, mostly for Si, Ge and GaN, and no gate oxide or silicon nitride was checked.", "levels": "Passed in HSE06 and DD-r²SCAN, and missed in the other two. 55 of 57 were found, and missed by 0.13 eV on average (10% of the gap), and by up to 0.67. DD-r²SCAN's missed by 0.13, HISS's by 0.18 and r²SCAN's by 0.28. Differences within a host missed by 0.14 eV, which is 90% of their mean size, though those over 0.2 eV had the right sign in 93% of pairs. The only three in oxides (Ga₂O₃ and ZnO) were all about 0.4 eV too shallow (34 to 71% of their depth). HSE06's gaps of GaN and AlN are 8% too narrow, and the other hybrids' 5 to 16% too wide. Oxides' gaps may be further off.", "relaxation_energies": "Missed. 20 were too large by 0.17 eV on average (53% of the measured mean), as an offset and not a factor, and the other hybrids' were larger still. In GaN about 0.07 eV of that comes from how the measured ones are defined. Changes within a host were good to 28%, and those over 0.1 eV had the right sign in 96% of pairs. Ten phonon energies were 37% too low, largely as they leave out the ions beyond the cell.", "light": "Missed. All 16 energies were too low, by 0.45 eV on average (17%; DD-r²SCAN's missed by 12% and HISS's by 11%) and by up to 1.3 in ZnO, though changes over 0.2 eV within a host all had the right sign. Ten widths in GaN were within 11% on average, but their order was unreliable.", "cross_sections": "Missed badly. 30 of 44 got a value. The 16 that release under three times their relaxation energy were off by a median factor of 10, and by up to 10⁵. The other 14 were off by a median factor of about 6,000, and by up to 10¹⁰ or more, nearly all too low, as were all 7 at attractive centres.", "barriers": "Missed. The cross-sections' own had a value for only 11, which missed by 0.02 eV on average, or as much as their size. Of the 16 classical barriers on the curves, 8 were under 0.1 eV, and the rest were 0.12 to 2.3 eV. So a high barrier or a small cross-section here doesn't show that the real capture is slow."}, "known_error": "A random sample, of 69 levels of 25 defects, was repeated in HSE06 in a cell about twice as large, at one k-point. In gaps over 2 eV the levels moved by 0.3% of the gap on average, the relaxation energies by 1.5% of their mean and the barriers by 5% of theirs. In narrower gaps those were 1.3%, 7% and 27%, the last mostly in a few cases. Cross-sections typically moved under twofold, but at worst by over 10⁵ (in Ge). By the later, fuller set of those repeats, about one in nine distances between the minima, and one in seven Huang–Rhys factors, moved by 10% or more. Searching 26 crossings in all coordinates changed their barriers by about 20% of their mean, and lowered 5 by over 0.1 eV. In a small cell, VASP's HSE06 repeated 172 sums of the two relaxation energies to 0.3% of their mean in the wider gaps, and to 0.5% in the narrower. In one more it ended in another electronic state, and was 55% higher. A barrier that rests on an extended curve is rough. Searching 61 defects again, with three times the random moves, found a lower state at 7 of their 183 stable charges (4%).", "definitions": "Q is the mass-weighted distance along the straight line from the higher charge's minimum (x = 0) to the lower's (x = 1). A charge's relaxation energy is its energy at the other's structure above its own minimum. Its phonon energy is from the cell's curvature along Q about that minimum, and its Huang–Rhys factor counts the phonons in its relaxation. A barrier on the curves is the least classical energy at which the two states meet, with the carrier at its band's edge. Tunnelling or a crossing off the line can make a real activation energy far lower, and a repulsive centre's field adds to it. Marcus's is (released − λ)²/4λ, for the mean relaxation energy λ, where the two are within twofold. A capture is inverted if it releases more than the final charge's relaxation energy. Light's energies are vertical ones, between the level and that band's edge. They're given where they lie in the gap and both charges keep the carrier on the defect, and don't show that it glows. A width is at half height, for a Gaussian. It takes one vibration along the line for all those in the cell, and so is narrower than they would give wherever soft and stiff ones both take part. A cross-section is for direct capture by many phonons alone, into one final structure, and is the coefficient over √(3kT/m), with the density-of-states mass. It leaves out capture through excited or hydrogen-like states, other vibrations, Auger capture and light, so a real one can be far larger. The carrier is taken to be in its band, though many oxides trap holes by themselves. A host's atom between the sites, with an empty site beside it, has sometimes just swung aside by about 1 Å, with its bonds whole. A small v is a vacancy.", "notes_with_values_in_HSE06_unless_they_name_another_method": ["Some of these results are doubtful; see the notes after them."], "band_gap_eV": {"HSE06": 5.77, "DD-r²SCAN": 6.95, "HISS": 6.62, "r²SCAN": 4.99}, "level_above_valence_band_eV": {"HSE06": 0.43, "DD-r²SCAN": 0.69, "HISS": 0.73, "r²SCAN": -0.39}, "distance_between_the_minima_u½Å": {"HSE06": 3.35, "DD-r²SCAN": 3.32, "HISS": 3.39, "r²SCAN": 3.24}, "longest_move_of_an_atom_Å": {"HSE06": 0.61, "DD-r²SCAN": 0.6, "HISS": 0.61, "r²SCAN": 0.59}, "part_of_each_relaxation_energy_from_ions_beyond_the_cell_eV": 0.21, "states": [{"charge": 2, "net_spin_μB": 0, "structure_in_HSE06": "One C lies 0.62 Å from a 3-fold site of N, with 1 N at 1.68 Å and 3 Si at 1.92 Å. One H lies between the sites, with 1 N at 1.02 Å. Those two atoms are 2.30 Å apart.", "relaxation_energy_eV": {"HSE06": 1.41, "DD-r²SCAN": 1.43, "HISS": 1.63, "r²SCAN": 0.73}, "phonon_energy_meV": {"HSE06": 72, "DD-r²SCAN": 67, "HISS": 73, "r²SCAN": 60}, "Huang_Rhys_factor": {"HSE06": 18.0, "DD-r²SCAN": 20.0, "HISS": 21.0, "r²SCAN": 10.0}}, {"charge": 1, "net_spin_μB": 1, "structure_in_HSE06": "One C lies on a 3-fold site of N, with 1 H at 1.69 Å and 3 Si at 1.83 Å. One H lies between the sites, with 1 N at 1.06 Å. Those two atoms are 1.69 Å apart.", "relaxation_energy_eV": {"HSE06": 3.32, "DD-r²SCAN": 3.56, "HISS": 3.76, "r²SCAN": 3.22}, "phonon_energy_meV": {"HSE06": 46, "DD-r²SCAN": 48, "HISS": 49, "r²SCAN": 46}, "Huang_Rhys_factor": {"HSE06": 69.0, "DD-r²SCAN": 71.0, "HISS": 74.0, "r²SCAN": 67.0}}], "electron_capture": {"reaction": "C_N–H_i(+2) + e⁻ → C_N–H_i(+1)", "centre": "attractive", "energy_released_eV": {"HSE06": 5.34, "DD-r²SCAN": 6.26, "HISS": 5.9, "r²SCAN": 5.38}, "barrier_on_the_curves_eV": {"DD-r²SCAN": "not found, as too few points count"}, "emitted_light_eV": {"HSE06": 2.02, "DD-r²SCAN": 2.7, "HISS": 2.14, "r²SCAN": 2.16}, "its_width_at_0_K_eV": {"HSE06": 0.75, "DD-r²SCAN": 0.86, "HISS": 0.81, "r²SCAN": 0.86}, "doubts_on_the_cross_section": "An attractive centre often captures much faster through its hydrogen-like states.", "direct_multiphonon_cross_section_at_300_K_cm²": {"HSE06": 1.1e-21, "HISS": 5.1e-22, "r²SCAN": 1.6e-21}, "its_range_among_the_hybrids_in_decades": 0.3, "in_HSE06": {"coupling_eV_per_u½Å": 0.047, "coupling_taken_at": "C_N–H_i(+2)", "Sommerfeld_factor_at_300_K": 29.0, "coefficient_at_300_K_cm³_per_s": 1.6e-14, "cross_section_cm²": {"150 K": 1.6e-21, "450 K": 1.5e-21}, "its_activation_energy_near_300_K_eV": 0.0}}, "hole_capture": {"reaction": "C_N–H_i(+1) + h⁺ → C_N–H_i(+2)", "centre": "repulsive", "energy_released_eV": {"HSE06": 0.43, "DD-r²SCAN": 0.69, "HISS": 0.73, "r²SCAN": -0.39}, "absorbed_light_that_frees_the_carrier_eV": {"HSE06": 3.75, "DD-r²SCAN": 4.25, "HISS": 4.49, "r²SCAN": 2.83}, "direct_multiphonon_cross_section_at_300_K_cm²": {"HSE06": 2.3e-24, "DD-r²SCAN": 1.4e-21, "HISS": 1.6e-22, "r²SCAN": "under 1e-24"}, "its_range_among_the_hybrids_in_decades": 2.8, "in_HSE06": {"coupling_eV_per_u½Å": 0.036, "coupling_taken_at": "C_N–H_i(+2)", "Sommerfeld_factor_at_300_K": 0.00019, "coefficient_at_300_K_cm³_per_s": 2.7e-17, "cross_section_cm²": {"150 K": "under 1e-24", "450 K": 4.4e-22}}}, "agreement_between_methods": {"the_level_lies": {"in the gap's lower half": "HSE06, DD-r²SCAN and HISS", "outside the gap": "r²SCAN"}, "the_lower_barrier_on_the_curves_is": {"the hole's": "HSE06, HISS and r²SCAN"}, "the_electron's_capture_is": {"inverted": "HSE06, DD-r²SCAN, HISS and r²SCAN"}, "the_hole's_capture_is": {"not inverted": "HSE06, DD-r²SCAN, HISS and r²SCAN"}, "range_of_λ_among_the_hybrids_as_percent_of_its_mean": 13}, "atoms_in_HSE06": {"orbital_that_takes_the_carrier": "By Löwdin's projections at x = 0.5 and one k-point, which can make like atoms differ, it has 50% on C1 (mostly p) and 23% on N2 (mostly p), and 1% on the half of the atoms that is furthest from the defect.", "bonds_and_near_distances_that_change_most_Å_from_+2_to_+1": ["N2–C1 1.677 → 2.808", "Si9–N2 1.902 → 1.745", "Si7–N2 1.902 → 1.745", "Si8–N2 1.902 → 1.745", "Si3–C1 1.919 → 1.833", "Si1–C1 1.919 → 1.833"], "columns": "atom | place at x = 0, in Å from the defect's middle | move to x = 1, in Å | moments at x = 0 and 1, in μB | Bader charges likewise", "nearest_atoms": ["C1 | 0.00 0.00 -1.15 | 0.00 0.00 0.61 | 0.00 0.51 | -1.84 -2.27", "H1 | 0.00 0.00 1.15 | 0.00 0.00 0.00 | 0.00 0.04 | 0.36 0.40", "N2 | 0.00 0.00 -2.83 | 0.00 0.00 -0.52 | 0.00 0.07 | -1.91 -2.34", "Si1 | 0.20 1.83 -0.61 | 0.00 -0.01 0.07 | 0.00 0.05 | 3.11 3.14", "Si2 | -1.68 -0.75 -0.61 | 0.01 0.01 0.07 | 0.00 0.05 | 3.11 3.14", "Si3 | 1.49 -1.09 -0.61 | -0.01 0.00 0.07 | 0.00 0.05 | 3.11 3.14", "Si4 | 1.49 -1.09 2.37 | -0.01 0.00 0.01 | 0.00 0.01 | 3.18 3.18", "Si5 | 0.20 1.83 2.37 | 0.01 -0.01 0.01 | 0.00 0.01 | 3.18 3.18", "Si6 | -1.69 -0.74 2.37 | 0.00 0.01 0.01 | 0.00 0.01 | 3.18 3.18", "N3 | 1.54 -2.08 -2.00 | -0.09 0.06 0.00 | 0.00 0.01 | -2.39 -2.39", "Si7 | -1.67 -0.72 -3.37 | 0.07 0.04 -0.05 | 0.00 0.01 | 3.16 3.19", "Si8 | 1.46 -1.09 -3.37 | -0.07 0.04 -0.05 | 0.00 0.01 | 3.16 3.19", "Si9 | 0.21 1.81 -3.37 | 0.00 -0.08 -0.05 | 0.00 0.01 | 3.16 3.19"]}, "curves_in_HSE06": {"columns": "x | Q in u½Å | the cell's energy in eV above its own minimum, of C_N–H_i(+2) | of C_N–H_i(+1). Brackets mark a point that the curve leaves out, as one charge's electrons are changing their state there or before it, and a dash one that wasn't obtained.", "points": ["-0.41 | -1.38 | 2.690 | (6.744)", "-0.34 | -1.13 | 1.466 | 5.498", "-0.25 | -0.83 | 0.621 | 4.560", "-0.20 | -0.67 | 0.366 | 4.222", "0.00 | 0.00 | 0.000 | 3.111", "0.17 | 0.56 | 0.116 | 2.191", "0.33 | 1.12 | 0.343 | 1.361", "0.50 | 1.68 | 0.589 | 0.737", "0.67 | 2.23 | 0.818 | 0.318", "0.83 | 2.79 | 1.018 | 0.078", "1.00 | 3.35 | 1.206 | 0.000", "1.22 | 4.10 | (1.518) | 0.140", "1.46 | 4.89 | (2.050) | 0.611", "1.69 | 5.65 | (2.880) | 1.428", "1.91 | 6.39 | (4.117) | 2.665"]}, "host_crystal": {"primitive_cell_Å": ["0.0000 0.0000 -2.9061", "3.8027 -6.5865 0.0000", "-7.6055 0.0000 0.0000"], "supercell_matrix": [[0, 2, 1], [0, 1, -1], [-4, -1, 0]], "nearest_image_Å": 13.2, "means_over_directions_in_r²SCAN": {"optical_permittivity": 4.02, "static_permittivity": 7.75, "mean_longitudinal_optical_phonon_meV": 130}, "masses_of_one_band_and_valley_in_HSE06": {"electron": {"density_of_states": 0.71, "harmonic_mean": 0.47}, "hole": {"density_of_states": 1.0, "harmonic_mean": 0.96}}}, "notes_on_the_results": {"notes_with_values_in_HSE06_unless_they_name_another_method": ["At the other charge's structure C_N–H_i(+2) has a lower electronic state than the one whose values are given: by 0.14 eV in HSE06 (net spin 0 μB), 0.19 eV in DD-r²SCAN (net spin 0 μB) and 0.22 eV in r²SCAN (net spin 0 μB).", "This C_N–H_i(+1) lies 0.08 eV above the lowest that was found at that charge, which lies on site 2 of N's 2 kinds (3 Si at a mean 1.74 Å in the crystal). The level between the two charges' lowest states, which needs a change of site, is at 0.35 eV from the valence band's edge.", "C_N–H_i(+1) is never the lowest charge (a negative U), by at least 0.27 eV: +2 and 0 are equal at 0.07 eV from the valence band's edge, though their lowest states and its own aren't all on one kind of site.", "In the search for starts this pair at +2 and +1 lay above its separated parts at every Fermi level, so there it isn't bound, and would last only while they can't move.", "In HSE06, DD-r²SCAN and HISS an atom moves by over 0.6 Å, so one straight vibration describes the change only roughly.", "In r²SCAN the level lies outside the gap, so one of the two charges would give up its carrier to a band.", "In r²SCAN the relaxation energy of C_N–H_i(+2) is from a calculated point that the curves leave out, where the carrier has partly spread. The extended curve passes above it, at 1.27 eV, since the spreading lowers that point and the extension can overshoot."]}, "run_times": ["HSE06 relaxation and search for lower electronic states in our DFT code, 4 runs (169 atoms): 23 to 34 s each on one H100.", "HSE06 in our DFT code: both charges' relaxations, the points of both curves, and the searches for lower electronic states (169 atoms): 164 s on one H100.", "HSE06 relaxation of the perfect supercell, and band edges in the primitive cell, in our DFT code (168 atoms): 27 s on one H200.", "HSE06 electron–phonon couplings with the band edges in our DFT code (169 atoms): 49 s on one H100.", "DD-r²SCAN in our DFT code: both charges' relaxations, the points of both curves, and the searches for lower electronic states (169 atoms): 192 s on one H100.", "DD-r²SCAN relaxation of the perfect supercell, and band edges in the primitive cell, in our DFT code (168 atoms): 17 s on one H200.", "HISS in our DFT code: both charges' relaxations, the points of both curves, and the searches for lower electronic states (169 atoms): 234 s on one H100.", "HISS relaxation of the perfect supercell, and band edges in the primitive cell, in our DFT code (168 atoms): 37 s on one H200.", "r²SCAN in our DFT code: both charges' relaxations, the points of both curves, and the searches for lower electronic states (169 atoms): 593 s on 32 vCPUs (AMD EPYC 9755).", "r²SCAN relaxation of the perfect supercell, and band edges in the primitive cell, in our DFT code (168 atoms): 12 s on 32 vCPUs (AMD EPYC)."]}